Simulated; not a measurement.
{"subject": "Diffusion of one Os adatom on Rh(111)", "series": ["Adatoms on Rh(111), in which the adatom changes", "Os adatoms on metals' close-packed faces, in which the substrate's metal changes"], "substrate": "The cell has Rh₆₄ and one adatom, in 10.69 × 10.69 Å at 60°, and is 22.1 Å high. It was cut from the fcc crystal (a = 3.780 Å in PBEsol), with close-packed rows along x, and its lowest 32 atoms are held. The clean slab was relaxed in each semilocal method, also from one random shake, which found nothing lower by over 0.02 eV. No other reconstruction was tried, whatever the real face does.", "method": {"PBEsol": "Plane-wave PAW in the DFT code, with a cutoff of 420 eV (the middle of a smooth one), 3 × 3 k-points centred on Γ, Gaussian smearing of 0.15 eV extrapolated to zero, and a dipole correction. Spin is collinear, with a free moment. Each site and saddle is converged to 0.03 eV/Å on DFT's own forces, and each saddle's DFT curvature along its path is negative or nearly zero, unless a doubt says otherwise. Forces had an SCF tolerance of 1e-6 eV an atom, which is looser than the default. Each energy had the default, and the program's search for lower electronic states. In a magnetic slab that search keeps the order of the slab's moments.", "r²SCAN+rVV10": "Converged in the same way at its own lattice constant (+0.2%), with a cutoff of 570 eV. Its points began at PBEsol's, and it had no search of its own for other sites or paths.", "RPBE": "Converged in the same way at its own lattice constant (+1.9%), with a cutoff of 420 eV. Its points began at PBEsol's, and it had no search of its own for other sites or paths.", "search": "The learned potential PET-MAD-S v1.6.0 and then PET-OMAD-S v1.0.0, corrected to this case's 16 PBEsol points, proposed the structures. From 6 unlike places it found 2 sites and traced 2 paths between sites, and 4 exchanges with one surface atom, of which DFT followed the lowest if it came within about 0.6 eV of the hops. Every energy here is DFT's, but which sites a saddle joins, and the stability of each point in other directions, rest on that corrected potential. An exchange that DFT didn't follow can still end far below the adatom's lowest site.", "left_out": "The energies have no zero-point or thermal part, and no spin–orbit coupling. The cell is neutral, and the surface has no defects but those named."}, "known_errors": ["Against 87 measured barriers on flat faces, mostly of metals, r²SCAN+rVV10's median error is 26% (0.08 eV), more often too high than too low, which misses our mark of 20%. Between cases that share an adatom or a substrate and differ by over 0.1 eV, it has the right order in 169 of 186 pairs, with a mean error of 47% of the mean difference. The measurements have errors too, and those of different laboratories sometimes differ severalfold. On the 67 that all three have, the median errors are 25% in r²SCAN+rVV10, 26% in PBEsol and 19% in RPBE.", "Against 26 measured adsorption energies of metal atoms, nearly all on metals, r²SCAN+rVV10's median error is 26% (0.53 eV; always guessing the measured median gives 15%), and it binds too strongly in 21. That misses our mark of 10%.", "A harder search from other starts, begun on another potential, was made for 24 random cases of this sort. It changed none of 31 barriers by over 0.03 eV, and 2 more had a value in only one of the searches. Rearranged structures are only met by chance, and it met one over 0.1 eV below the usual search's lowest in 1 of those cases. In one its lowest site was 1.6 eV (20%) higher.", "In 15 random cases on flat metals, two more layers with a finer k-mesh and more vacuum changed barriers by a mean of 0.01 eV (2% of their mean size) and at most 0.03 eV, and adsorption energies by a mean of 0.04 eV (1% or less of their mean size) and at most 0.14 eV. In 1 case the larger cell gave no barrier. In one more the two cells' lowest sites were unlike structures, 2.8 eV apart.", "In 11 random cases on flat metals, a wider cell changed barriers by a mean of 0.01 eV (3% of their mean size) and at most 0.07 eV, and adsorption energies by a mean of 0.04 eV (1% of their mean size) and at most 0.11 eV. In one more the two cells' lowest sites were unlike structures, 1.1 eV apart."], "meanings": "An adsorption energy is from the clean slab and the free atom, and is negative where the atom binds. A barrier for hopping is the highest saddle on the lowest route that was found from the adatom's lowest site to a copy of it, less that site's energy. A structure counts as rearranged, and not as a site, if an atom of the slab has left its place, or if the adatom lies over 2 Å below where it would touch the slab from above (by covalent radii).", "doubts": ["Some of these results are doubtful; see the notes after them."], "energies_eV": {"barrier for hopping, in the easiest direction": {"PBEsol": 0.383, "r²SCAN+rVV10": 0.232, "RPBE": 0.294}, "adsorption energy": {"PBEsol": -6.233, "r²SCAN+rVV10": -5.417, "RPBE": -4.742}}, "agreement_between_methods": ["The barrier for hopping spans 0.151 eV among these 3 methods, or 50% of their mean size.", "The adsorption energy spans 1.491 eV among these 3 methods, or 27% of their mean size.", "They agree on the sign of each energy that more than one of them gives."], "rates_per_second": {"about": "At 25, 100, 250 and 400 °C, for crossing one copy of that saddle from the site that its barrier counts from, by transition-state theory with no tunnelling or recrossing. Every method takes PBEsol's prefactors, which treat the adatom alone, on a held slab, as a quantum harmonic oscillator. The prefactors haven't been checked against measurements, and an error of 0.1 eV in a barrier changes a rate 49-fold at 25 °C and 5.6-fold at 400 °C.", "hopping, in the easiest direction": {"prefactor": "3.2e12, 3.2e12, 3.1e12, 3.1e12 (from vibrations of 3.3, 3.3 and 4.9 THz at the site, and 3.7 and 4.7 THz across the saddle)", "PBEsol": "1.1e6, 2.1e7, 6.4e8, 4.3e9", "r²SCAN+rVV10": "3.8e8, 2.3e9, 1.8e10, 5.8e10", "RPBE": "3.4e7, 3.4e8, 4.6e9, 2.0e10", "fastest_over_slowest": "3.6e2, 1.1e2, 28, 14"}}, "routes_in_PBEsol": {"barrier for hopping, in the easiest direction": "Routes of this height span the whole plane. On the corrected potential one of them has 2 moves, of 1.5 and 1.5 Å, and advances by (2.7, 0.0) Å."}, "sites_and_saddles_in_PBEsol": {"lowest site": {"place": "an hcp hollow (above an atom of the second layer)", "nearest_neighbours_A": "3 Rh at 2.32", "height_over_the_clean_slab's_outermost_atom_A": 1.64, "most_displaced_atom_of_the_slab": "Rh, by 0.19 Å", "adatom's_Bader_charge_e": 0.1, "adatom's_Hirshfeld_moment_muB": 0.25, "cell's_moment_muB": 0.39, "change_in_the_work_function_eV": -0.44, "atoms_around_the_adatom_A": "Os 0.00 0.00 0.00; Rh -1.49 0.86 -1.56; Rh 1.49 0.86 -1.56; Rh 0.00 -1.72 -1.56; Rh 0.00 3.11 -1.63; Rh -2.69 -1.56 -1.63; Rh 2.69 -1.56 -1.63; Rh 0.00 0.00 -3.75"}, "saddle of the hop": {"energy_over_the_lowest_site_eV": 0.383, "place": "a bridge", "nearest_neighbours_A": "2 Rh at 2.30, 1 Rh at 2.70", "height_over_the_clean_slab's_outermost_atom_A": 1.75, "most_displaced_atom_of_the_slab": "Rh, by 0.19 Å", "adatom's_Bader_charge_e": 0.09, "adatom's_Hirshfeld_moment_muB": 1.3, "cell's_moment_muB": 1.83, "change_in_the_work_function_eV": -0.43, "adatom's_rough_share_of_the_motion_along_the_path": 0.88, "atoms_around_the_adatom_A": "Os 0.00 0.00 0.00; Rh -0.82 -1.29 -1.72; Rh 0.70 1.36 -1.72; Rh 1.88 -1.08 -1.60; Rh -2.04 1.18 -1.64; Rh 0.60 -3.48 -1.74; Rh 3.31 1.22 -1.74; Rh -0.75 0.43 -3.88; Rh -3.45 -1.13 -1.74; Rh -0.75 3.55 -1.74"}, "other site 1": {"energy_over_the_lowest_site_eV": 0.142, "place": "an fcc hollow (above no atom of the second layer)", "nearest_neighbours_A": "3 Rh at 2.32", "height_over_the_clean_slab's_outermost_atom_A": 1.72, "most_displaced_atom_of_the_slab": "Rh, by 0.20 Å", "adatom's_Bader_charge_e": 0.1, "adatom's_Hirshfeld_moment_muB": 0.26, "cell's_moment_muB": 0.43, "change_in_the_work_function_eV": -0.45, "atoms_around_the_adatom_A": "Os 0.00 0.00 0.00; Rh -1.47 -0.85 -1.59; Rh 0.00 1.69 -1.59; Rh 1.47 -0.85 -1.59; Rh 2.70 1.56 -1.70; Rh 0.00 -3.12 -1.70; Rh -2.71 1.56 -1.70; Rh 1.33 0.77 -3.84; Rh -1.33 0.77 -3.84; Rh 0.00 -1.53 -3.84"}}, "clean_surface": {"work_function_eV": {"PBEsol": 5.29, "r²SCAN+rVV10": 5.21, "RPBE": 4.95}, "top_layer's_d_band_centre_from_the_Fermi_level_eV": {"PBEsol": {"Rh": -1.87}}, "largest_Hirshfeld_moment_of_an_atom_muB": {"PBEsol": 0.0, "r²SCAN+rVV10": 0.5, "RPBE": 0.0}}, "free_atom": {"moment_muB": {"PBEsol": 4.0, "r²SCAN+rVV10": 4.0, "RPBE": 4.0}}, "notes_on_the_results": {"doubts": ["The methods give the adatom unlike spins at its lowest site, with 0.2 μB in PBEsol, 2.1 μB in r²SCAN+rVV10 and 0.9 μB in RPBE.", "The clean slab is magnetic in r²SCAN+rVV10 (up to 0.50 μB on an atom), but not in PBEsol and RPBE. That magnetism may be an error of the functional, which its values then carry."]}, "run_times": ["r²SCAN+rVV10 relaxation of a bulk metal in the DFT code (1 atoms): 9 s on 8 vCPUs (AMD EPYC).", "r²SCAN+rVV10 relaxation of a clean slab (64 atoms): 1,197 s on 16 vCPUs (AMD EPYC).", "PBEsol relaxation of a bulk metal in the DFT code (1 atoms): 8 s on 8 vCPUs (AMD EPYC).", "PBEsol relaxation of a clean slab, 2 runs (64 atoms): 31 to 162 s each on 16 vCPUs (AMD EPYC).", "search for sites and paths on the learned potential PET-MAD-S v1.6.0 (65 atoms): 166 s on 8 vCPUs (AMD EPYC).", "PBEsol single points that steer the search in the DFT code, 4 runs (65 atoms): 14 to 20 s each on one H100.", "search for sites and paths on the learned potential PET-OMAD-S v1.0.0, corrected to the DFT points so far, 3 runs (65 atoms): 87 to 182 s each on 8 vCPUs (AMD EPYC).", "PBEsol points that settle a minimum, and its search for lower states, in the DFT code, 2 runs (65 atoms): 35 to 39 s each on one H100.", "PBEsol points that settle a saddle, and its search for lower states, in the DFT code (65 atoms): 81 s on one H100.", "PBEsol single point of a clean slab, with the search for lower states, in the DFT code (64 atoms): 168 s on 16 vCPUs (AMD EPYC).", "PBEsol states of a free atom in the DFT code (1 atoms): 23 s on 8 vCPUs (AMD EPYC).", "PBEsol single points for the adatom's vibrations in the DFT code, 2 runs (65 atoms): 32 to 34 s each on one H100.", "r²SCAN+rVV10 single point of a clean slab, with the search for lower states, in the DFT code (64 atoms): 729 s on 16 vCPUs (Intel Xeon).", "r²SCAN+rVV10 states of a free atom in the DFT code (1 atoms): 363 s on 8 vCPUs (AMD EPYC).", "r²SCAN+rVV10 points that settle a minimum, and its search for lower states, in the DFT code, 2 runs (65 atoms): 54 to 80 s each on one H100.", "r²SCAN+rVV10 points that settle a saddle, and its search for lower states, in the DFT code (65 atoms): 61 s on one H100.", "RPBE relaxation of a bulk metal in the DFT code (1 atoms): 8 s on 8 vCPUs (AMD EPYC).", "RPBE relaxation of a clean slab, 2 runs (64 atoms): 42 to 255 s each on 16 vCPUs (AMD EPYC).", "RPBE single point of a clean slab, with the search for lower states, in the DFT code (64 atoms): 211 s on 16 vCPUs (AMD EPYC).", "RPBE states of a free atom in the DFT code (1 atoms): 55 s on 8 vCPUs (AMD EPYC).", "RPBE points that settle a minimum, and its search for lower states, in the DFT code, 2 runs (65 atoms): 30 to 46 s each on one H100.", "RPBE points that settle a saddle, and its search for lower states, in the DFT code (65 atoms): 45 s on one H100."]}